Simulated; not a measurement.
{"material": "ScNi₂ on Si(001)", "family": "metallic compounds on silicon and germanium", "design": {"semiconductor": "Si", "face": "(001)", "contact": "ScNi2"}, "name": "ScNi₂ on Si(001)", "semiconductor": "Si", "semiconductor_face": "(001)", "contact": "ScNi2", "contact_structure": "relaxed from COD 1522484", "contact_space_group": "Fd-3m", "spin": "none, so any magnetic order is left out", "terminating_element": null, "segregated_element": null, "method": "Periodic cells of alternating semiconductor and contact, each with two interfaces and its own orientation of the contact, which takes the strain. The learned potential PET-MAD chose each cell's endings and arrangement. Our DFT code then relaxed all but the semiconductor's middle in r²SCAN (PAW, 480 eV). A barrier joins r²SCAN's Fermi level to the bulk's HSE06 band edges through the electrostatic potential in that middle, with spin–orbit coupling in the valence edge. It and the interface energy are means of the cell's two interfaces. The interface energy is against the bulk semiconductor and the strained contact, whose strain energy is the learned potential's, at the chemical potentials given, which are in the middle of any range that is left free, and against the pure element for any added atoms. That with no reservoir has each cell at the potentials that favour it least, of those that the two crystals allow. A relaxation has settled once its forces are under 0.12 eV/Å and the next step promises under 0.03 eV, or once they are under 0.35 eV/Å and two steps have gained under 0.03 eV.", "check_against_measurements": {"summary": "This method failed its comparison with measurements on such contacts. Against published barriers of 12 compound contacts on Si and Ge, half of them sputtered nitrides and most with one reading, it was 0.30 eV off (root mean square). The difference between two contacts was 0.36 eV off, which is worse than the 0.26 eV of predicting none, and had the right sign in only 7 of 18 pairs that differ by 0.2 eV or more. Three of the nitrides, including the worst miss, had an amorphous layer at the interface, which the calculation lacks, but it fails without them too. SiGe and interface energies are unchecked. So these values are this method's, and aren't known to be a real contact's.", "properties": {}}, "notes": ["every interface is clean and at 0 K; the search lets the outer 3 to 4 Å of each crystal mix, which for a reactive metal can take up most or all of the contact, as that may be only 11 Å thick", "the search is short and can miss the lowest arrangement, and the barriers have no image lowering or band bending", "the k-mesh is shifted to leave out the zone's centre, so states at a band's very edge aren't sampled; a negative barrier means that the Fermi level lies in the band, and its size is rough", "VASP supplied the band edges' small steps from the k-mesh to the true extrema, and the spin–orbit shift"], "caution": "Some of these results are doubtful; see the notes after them.", "electron_barrier_eV": 0.31, "hole_barrier_eV": 0.81, "hse06_band_gap_eV": 1.12, "interface_energy_J_per_m2": 0.09, "interface_energy_with_no_reservoir_J_per_m2": 0.17, "values_are": "means over the cells", "cells_without_a_result": 0, "barrier_standard_error_eV": 0.14, "barrier_standard_error_is": "from the 0.14 eV by which such a contact's cells usually scatter", "chemical_potentials_against_the_elements_eV": {"Si": 0.0, "Sc": -0.75, "Ni": -0.38}, "cells": [{"contact_face": "(100)", "contact_strains_percent": [0.5, 0.5], "area_angstrom2": 118.4, "formula": "Ni89Sc43Si132", "electron_barrier_eV": 0.31, "hole_barrier_eV": 0.81, "interface_energy_J_per_m2": 0.09, "rough_electron_barriers_at_the_semiconductors_upper_and_lower_faces_from_the_field_in_its_middle_eV": [0.4, 0.22], "depth_of_the_deepest_atom_whose_bonding_differs_from_the_bulks_angstrom": 4.2, "k_mesh": [4, 4, 1], "largest_force_eV_per_angstrom": 0.071, "relaxation_settled": true, "thickest_mixed_layer_angstrom": 2.8, "contact_atoms": 132, "contact_atoms_over_3.6_angstrom_from_the_semiconductors": 74, "structure_from_the_learned_potential": {"lattice_angstrom": [[7.693, 7.693, 0.0], [-7.693, 7.693, 0.0], [3.056, 1.515, 36.554]], "species": ["Sc", "Sc", "Sc", "Sc", "Sc", "Ni", "Ni", "Ni", "Ni", "Ni", "Ni", "Ni", "Ni", "Ni", "Ni", "Ni", "Sc", "Sc", "Sc", "Si", "Ni", "Si", "Si", "Ni", "Sc", "Ni", "Ni", "Ni", "Si", "Si", "Si", "Sc", "Ni", "Ni", "Si", "Si", "Si", "Si", "Ni", "Si", "Si", "Si", "Ni", "Sc", "Sc", "Si", "Si", "Si", "Si", "Si", "Si", "Si", "Si", "Si", "Si", "Si", "Si", "Si", "Si", "Si", "Si", "Si", "Si", "Si", "Si", "Si", "Si", "Si", "Si", "Si", "Si", "Si", "Si", "Si", "Si", "Si", "Si", "Si", "Si", "Si", "Si", "Si", "Si", "Si", "Si", "Si", "Si", "Si", "Si", "Si", "Si", "Si", "Si", "Si", "Si", "Si", "Si", "Si", "Si", "Si", "Si", "Si", "Si", "Si", "Si", "Si", "Si", "Si", "Si", "Si", "Si", "Si", "Si", "Si", "Si", "Si", "Si", "Si", "Si", "Si", "Si", "Si", "Si", "Si", "Si", "Si", "Si", "Si", "Si", "Si", "Si", "Si", "Si", "Si", "Si", "Si", "Si", "Si", "Si", "Si", "Si", "Si", "Si", "Si", "Si", "Si", "Si", "Si", "Si", "Sc", "Si", "Si", "Si", "Si", "Si", "Si", "Ni", "Si", "Sc", "Si", "Si", "Ni", "Ni", "Ni", "Si", "Ni", "Si", "Si", "Si", "Ni", "Si", "Ni", "Ni", "Ni", "Si", "Sc", "Sc", "Sc", "Sc", "Ni", "Ni", "Ni", "Ni", "Ni", "Ni", "Ni", "Ni", "Ni", "Ni", "Sc", "Sc", "Sc", "Sc", "Sc", "Ni", "Ni", "Ni", "Ni", "Ni", "Ni", "Ni", "Ni", "Ni", "Ni", "Sc", "Sc", "Sc", "Sc", "Sc", "Ni", "Ni", "Ni", "Ni", "Ni", "Ni", "Ni", "Ni", "Ni", "Ni", "Sc", "Sc", "Sc", "Sc", "Sc", "Ni", "Ni", "Ni", "Ni", "Ni", "Ni", "Ni", "Ni", "Ni", "Ni", "Sc", "Sc", "Sc", "Sc", "Sc", "Ni", "Ni", "Ni", "Ni", "Ni", "Ni", "Ni", "Ni", "Ni", "Ni", "Sc", "Sc", "Sc", "Sc", "Sc", "Ni", "Ni", "Ni", "Ni", "Ni", "Ni", "Ni", "Ni", "Ni", "Ni"], "cartesian_positions_angstrom": [[3.628, 5.197, -14.672], [-5.744, 8.082, -14.609], [-1.088, 6.707, -14.599], [0.512, 11.548, -14.506], [5.113, 9.657, -14.295], [1.598, 7.032, -13.995], [3.182, 11.802, -13.934], [-3.747, 6.436, -13.887], [-2.203, 11.014, -13.776], [7.006, 7.795, -13.786], [0.812, 4.673, -13.771], [-1.515, 13.283, -13.766], [-3.028, 8.736, -13.741], [0.057, 2.398, -13.57], [2.423, 9.37, -13.618], [4.049, 7.247, -13.058], [-0.224, 9.073, -12.854], [2.656, 2.749, -12.686], [-2.317, 5.03, -12.28], [2.31, 5.498, -12.336], [0.103, 6.424, -12.183], [-6.836, 8.28, -12.155], [3.644, 10.683, -12.132], [-4.62, 7.788, -12.129], [1.898, 13.133, -12.012], [4.449, 4.837, -12.031], [-0.767, 11.793, -11.903], [-2.19, 7.6, -11.852], [1.98, 7.805, -11.892], [0.056, 3.827, -11.719], [-2.453, 10.152, -11.694], [6.265, 6.947, -11.493], [-1.931, 2.354, -11.324], [1.941, 9.808, -11.001], [3.989, 8.814, -10.472], [3.784, 6.426, -10.454], [-3.789, 6.589, -10.324], [0.11, 1.81, -10.259], [-3.63, 8.922, -10.221], [-0.072, 10.418, -10.166], [-0.048, 5.748, -10.13], [-0.048, 12.812, -9.958], [1.252, 3.743, -9.731], [-3.751, 11.538, -9.603], [3.867, 11.521, -9.51], [-5.485, 9.431, -9.05], [5.825, 9.576, -8.936], [-5.738, 5.779, -8.918], [-1.889, 9.554, -8.916], [1.982, 5.836, -8.914], [-1.968, 5.836, -8.846], [1.934, 9.616, -8.814], [5.751, 5.841, -8.78], [1.92, 3.791, -7.51], [-1.903, 3.843, -7.507], [-5.791, 7.688, -7.507], [-1.929, 11.514, -7.484], [1.964, 11.562, -7.46], [-1.904, 7.718, -7.451], [5.776, 7.744, -7.449], [1.902, 7.693, -7.465], [0.006, 0.008, -6.116], [0.011, 3.843, -6.132], [3.882, 11.532, -6.107], [-3.859, 7.694, -6.136], [-3.854, 11.536, -6.13], [3.839, 7.703, -6.122], [0.001, 7.686, -6.096], [0.008, 11.545, -6.137], [0.0, 1.923, -4.76], [0.0, 5.77, -4.76], [-3.846, 5.77, -4.76], [-3.846, 9.616, -4.76], [3.846, 5.77, -4.76], [3.846, 9.616, -4.76], [0.0, 9.616, -4.76], [0.0, 13.462, -4.76], [-5.77, 5.77, -3.4], [1.923, 1.923, -3.4], [-1.923, 1.923, -3.4], [-1.923, 5.77, -3.4], [-1.923, 9.616, -3.4], [5.77, 5.77, -3.4], [1.923, 5.77, -3.4], [1.923, 9.616, -3.4], [-5.77, 7.693, -2.04], [1.923, 3.846, -2.04], [-1.923, 3.846, -2.04], [-1.923, 7.693, -2.04], [-1.923, 11.539, -2.04], [5.77, 7.693, -2.04], [1.923, 7.693, -2.04], [1.923, 11.539, -2.04], [3.846, 11.539, -0.68], [-3.846, 7.693, -0.68], [0.0, 0.0, -0.68], [0.0, 3.846, -0.68], [0.0, 7.693, -0.68], [0.0, 11.539, -0.68], [3.846, 3.846, -0.68], [3.846, 7.693, -0.68], [-3.846, 5.77, 0.68], [-3.846, 9.616, 0.68], [0.0, 1.923, 0.68], [0.0, 5.77, 0.68], [0.0, 9.616, 0.68], [0.0, 13.462, 0.68], [3.846, 5.77, 0.68], [3.846, 9.616, 0.68], [-1.923, 1.923, 2.04], [-1.923, 5.77, 2.04], [1.923, 13.462, 2.04], [-5.77, 9.616, 2.04], [1.923, 5.77, 2.04], [1.923, 9.616, 2.04], [-1.923, 9.616, 2.04], [5.77, 5.77, 2.04], [-1.923, 3.846, 3.4], [-1.923, 7.693, 3.4], [-5.77, 7.693, 3.4], [1.923, 3.846, 3.4], [1.923, 7.693, 3.4], [1.923, 11.539, 3.4], [-1.923, 11.539, 3.4], [5.77, 7.693, 3.4], [0.0, 0.0, 4.76], [0.0, 3.846, 4.76], [-3.846, 3.846, 4.76], [-3.846, 7.693, 4.76], [3.846, 3.846, 4.76], [3.846, 7.693, 4.76], [0.0, 7.693, 4.76], [0.0, 11.539, 4.76], [0.036, 1.899, 6.17], [-0.004, 5.781, 6.065], [-3.819, 5.771, 6.112], [-3.781, 9.638, 6.21], [3.694, 5.766, 6.102], [3.939, 9.613, 6.09], [-0.046, 9.606, 6.143], [-0.034, 13.457, 6.095], [5.631, 5.882, 7.328], [1.983, 9.536, 7.314], [-1.874, 5.795, 7.434], [1.958, 13.42, 7.468], [-1.901, 1.977, 7.555], [1.793, 5.762, 7.568], [-5.718, 9.595, 7.601], [-1.871, 9.744, 7.73], [-3.571, 11.657, 8.747], [1.113, 3.817, 8.819], [1.808, 11.375, 8.682], [5.969, 7.698, 8.83], [-1.712, 3.96, 8.851], [1.941, 7.76, 8.808], [-1.882, 7.632, 8.864], [-3.899, 8.819, 9.116], [-5.828, 7.522, 9.031], [-0.298, 12.979, 9.076], [0.394, 1.931, 10.537], [-3.616, 6.911, 10.373], [0.02, 15.184, 10.296], [-1.503, 9.405, 10.295], [-5.397, 5.466, 10.383], [1.27, 5.625, 10.686], [-0.426, 4.037, 10.646], [3.014, 10.889, 10.594], [-1.534, 11.682, 10.973], [0.682, 8.593, 10.619], [-2.918, 4.63, 10.725], [3.256, 7.704, 10.77], [2.011, 3.443, 10.895], [0.667, 10.907, 10.635], [5.369, 6.939, 10.881], [-3.688, 10.133, 11.041], [5.425, 9.577, 11.079], [-1.158, 6.661, 11.583], [3.68, 5.173, 11.909], [-5.632, 8.042, 11.946], [2.408, 9.422, 12.2], [1.534, 7.126, 12.375], [-1.571, 13.255, 12.682], [-3.008, 8.521, 12.453], [0.136, 2.497, 12.662], [-3.791, 6.217, 12.505], [0.828, 4.775, 12.718], [7.026, 7.835, 12.593], [3.236, 11.669, 12.643], [-2.409, 10.854, 12.835], [0.876, 12.793, 12.59], [-0.279, 9.364, 13.056], [-1.904, 4.247, 13.307], [4.364, 7.652, 13.441], [-4.978, 10.547, 13.587], [-0.77, 11.68, 14.389], [-2.24, 7.031, 14.216], [3.882, 10.102, 14.249], [2.371, 5.653, 14.29], [-6.832, 8.646, 14.334], [1.605, 10.847, 14.251], [0.04, 6.384, 14.239], [-1.454, 1.701, 14.266], [-3.035, 12.512, 14.414], [-4.51, 7.85, 14.314], [0.377, 3.664, 15.188], [-0.863, 14.354, 15.022], [-2.576, 9.644, 15.165], [-4.354, 5.248, 14.979], [1.88, 8.252, 14.978], [0.852, 12.432, 15.975], [-0.728, 7.835, 15.967], [-2.274, 3.246, 15.946], [3.886, 6.368, 16.013], [-5.299, 9.408, 16.014], [0.077, 10.118, 15.973], [-1.488, 5.538, 15.95], [4.694, 8.624, 15.983], [3.085, 4.065, 16.02], [-6.068, 7.118, 16.033], [2.776, 10.534, 16.765], [1.221, 5.98, 16.83], [-0.356, 1.301, 16.833], [-1.874, 12.108, 16.838], [-3.404, 7.4, 16.837], [-3.783, 10.198, 17.686], [-5.321, 5.53, 17.671], [0.835, 8.6, 17.686], [-0.726, 4.002, 17.674], [5.447, 7.089, 17.676], [-1.479, 9.382, 17.683], [-3.021, 4.767, 17.659], [3.152, 7.898, 17.688], [1.586, 3.243, 17.701], [0.055, 13.985, 17.688], [5.048, 9.792, 18.55], [3.498, 5.138, 18.555], [-5.714, 8.25, 18.548], [0.462, 11.306, 18.493], [-1.091, 6.683, 18.549], [-2.238, 10.913, 19.389], [-3.778, 6.3, 19.364], [2.364, 9.409, 19.404], [0.803, 4.775, 19.396], [6.977, 7.86, 19.373], [-3.05, 8.631, 19.348], [3.137, 11.712, 19.38], [1.654, 7.066, 19.392], [0.059, 2.477, 19.384], [-1.513, 13.226, 19.396], [-0.303, 9.055, 20.23], [-1.829, 4.339, 20.302], [4.284, 7.418, 20.21], [-4.993, 10.57, 20.293], [1.248, 13.588, 20.207], [-6.887, 8.645, 21.095], [-0.716, 11.712, 21.088], [-2.233, 7.109, 21.004], [3.905, 10.244, 21.089], [2.336, 5.45, 21.113], [-4.616, 7.821, 21.024], [1.613, 10.974, 21.102], [0.111, 6.365, 21.062], [-1.47, 1.757, 21.067], [-3.05, 12.362, 21.125]]}, "structure_relaxed_in_r2scan": {"lattice_angstrom": [[7.693, 7.693, 0.0], [-7.693, 7.693, 0.0], [3.071, 1.546, 36.543]], "species": ["Sc", "Sc", "Sc", "Sc", "Sc", "Ni", "Ni", "Ni", "Ni", "Ni", "Ni", "Ni", "Ni", "Ni", "Ni", "Ni", "Sc", "Sc", "Sc", "Si", "Ni", "Si", "Si", "Ni", "Sc", "Ni", "Ni", "Ni", "Si", "Si", "Si", "Sc", "Ni", "Ni", "Si", "Si", "Si", "Si", "Ni", "Si", "Si", "Si", "Ni", "Sc", "Sc", "Si", "Si", "Si", "Si", "Si", "Si", "Si", "Si", "Si", "Si", "Si", "Si", "Si", "Si", "Si", "Si", "Si", "Si", "Si", "Si", "Si", "Si", "Si", "Si", "Si", "Si", "Si", "Si", "Si", "Si", "Si", "Si", "Si", "Si", "Si", "Si", "Si", "Si", "Si", "Si", "Si", "Si", "Si", "Si", "Si", "Si", "Si", "Si", "Si", "Si", "Si", "Si", "Si", "Si", "Si", "Si", "Si", "Si", "Si", "Si", "Si", "Si", "Si", "Si", "Si", "Si", "Si", "Si", "Si", "Si", "Si", "Si", "Si", "Si", "Si", "Si", "Si", "Si", "Si", "Si", "Si", "Si", "Si", "Si", "Si", "Si", "Si", "Si", "Si", "Si", "Si", "Si", "Si", "Si", "Si", "Si", "Si", "Si", "Si", "Si", "Si", "Si", "Si", "Si", "Sc", "Si", "Si", "Si", "Si", "Si", "Si", "Ni", "Si", "Sc", "Si", "Si", "Ni", "Ni", "Ni", "Si", "Ni", "Si", "Si", "Si", "Ni", "Si", "Ni", "Ni", "Ni", "Si", "Sc", "Sc", "Sc", "Sc", "Ni", "Ni", "Ni", "Ni", "Ni", "Ni", "Ni", "Ni", "Ni", "Ni", "Sc", "Sc", "Sc", "Sc", "Sc", "Ni", "Ni", "Ni", "Ni", "Ni", "Ni", "Ni", "Ni", "Ni", "Ni", "Sc", "Sc", "Sc", "Sc", "Sc", "Ni", "Ni", "Ni", "Ni", "Ni", "Ni", "Ni", "Ni", "Ni", "Ni", "Sc", "Sc", "Sc", "Sc", "Sc", "Ni", "Ni", "Ni", "Ni", "Ni", "Ni", "Ni", "Ni", "Ni", "Ni", "Sc", "Sc", "Sc", "Sc", "Sc", "Ni", "Ni", "Ni", "Ni", "Ni", "Ni", "Ni", "Ni", "Ni", "Ni", "Sc", "Sc", "Sc", "Sc", "Sc", "Ni", "Ni", "Ni", "Ni", "Ni", "Ni", "Ni", "Ni", "Ni", "Ni"], "cartesian_positions_angstrom": [[3.596, 5.148, -14.654], [-5.773, 8.066, -14.603], [-1.082, 6.705, -14.62], [0.497, 11.526, -14.516], [5.1, 9.628, -14.244], [1.605, 6.996, -13.96], [3.174, 11.754, -13.935], [-3.773, 6.422, -13.914], [-2.204, 10.999, -13.809], [6.989, 7.785, -13.781], [0.802, 4.662, -13.791], [-1.526, 13.248, -13.782], [-3.026, 8.719, -13.72], [0.074, 2.349, -13.567], [2.436, 9.345, -13.588], [4.03, 7.242, -13.122], [-0.225, 9.062, -12.856], [2.612, 2.709, -12.65], [-2.345, 5.074, -12.295], [2.268, 5.431, -12.284], [0.059, 6.405, -12.16], [-6.844, 8.21, -12.124], [3.642, 10.695, -12.095], [-4.616, 7.757, -12.128], [1.907, 13.109, -12.001], [4.451, 4.834, -12.055], [-0.77, 11.75, -11.858], [-2.188, 7.609, -11.81], [1.957, 7.758, -11.856], [0.022, 3.857, -11.74], [-2.481, 10.168, -11.735], [6.252, 6.873, -11.51], [-1.945, 2.378, -11.288], [1.917, 9.805, -11.018], [3.982, 8.831, -10.454], [3.72, 6.467, -10.516], [-3.782, 6.594, -10.29], [0.133, 1.841, -10.307], [-3.651, 8.947, -10.242], [-0.073, 10.381, -10.122], [-0.07, 5.74, -10.095], [-0.036, 12.771, -9.933], [1.26, 3.792, -9.774], [-3.739, 11.586, -9.648], [3.86, 11.54, -9.503], [-5.501, 9.478, -9.059], [5.836, 9.595, -8.954], [-5.733, 5.795, -8.904], [-1.918, 9.522, -8.923], [1.972, 5.863, -8.906], [-1.979, 5.839, -8.811], [1.955, 9.622, -8.815], [5.758, 5.836, -8.783], [1.913, 3.777, -7.53], [-1.884, 3.836, -7.486], [-5.794, 7.719, -7.519], [-1.915, 11.503, -7.492], [1.954, 11.573, -7.454], [-1.9, 7.72, -7.424], [5.781, 7.748, -7.466], [1.916, 7.703, -7.454], [0.006, 0.014, -6.12], [0.029, 3.846, -6.125], [3.878, 11.529, -6.103], [-3.865, 7.694, -6.132], [-3.851, 11.538, -6.141], [3.851, 7.708, -6.118], [0.009, 7.687, -6.09], [0.005, 11.54, -6.13], [0.0, 1.923, -4.76], [0.0, 5.77, -4.76], [-3.846, 5.77, -4.76], [-3.846, 9.616, -4.76], [3.846, 5.77, -4.76], [3.846, 9.616, -4.76], [0.0, 9.616, -4.76], [0.0, 13.462, -4.76], [-5.77, 5.77, -3.4], [1.923, 1.923, -3.4], [-1.923, 1.923, -3.4], [-1.923, 5.77, -3.4], [-1.923, 9.616, -3.4], [5.77, 5.77, -3.4], [1.923, 5.77, -3.4], [1.923, 9.616, -3.4], [-5.77, 7.693, -2.04], [1.923, 3.846, -2.04], [-1.923, 3.846, -2.04], [-1.923, 7.693, -2.04], [-1.923, 11.539, -2.04], [5.77, 7.693, -2.04], [1.923, 7.693, -2.04], [1.923, 11.539, -2.04], [3.846, 11.539, -0.68], [-3.846, 7.693, -0.68], [0.0, 0.0, -0.68], [0.0, 3.846, -0.68], [0.0, 7.693, -0.68], [0.0, 11.539, -0.68], [3.846, 3.846, -0.68], [3.846, 7.693, -0.68], [-3.846, 5.77, 0.68], [-3.846, 9.616, 0.68], [0.0, 1.923, 0.68], [0.0, 5.77, 0.68], [0.0, 9.616, 0.68], [0.0, 13.462, 0.68], [3.846, 5.77, 0.68], [3.846, 9.616, 0.68], [-1.923, 1.923, 2.04], [-1.923, 5.77, 2.04], [1.923, 13.462, 2.04], [-5.77, 9.616, 2.04], [1.923, 5.77, 2.04], [1.923, 9.616, 2.04], [-1.923, 9.616, 2.04], [5.77, 5.77, 2.04], [-1.923, 3.846, 3.4], [-1.923, 7.693, 3.4], [-5.77, 7.693, 3.4], [1.923, 3.846, 3.4], [1.923, 7.693, 3.4], [1.923, 11.539, 3.4], [-1.923, 11.539, 3.4], [5.77, 7.693, 3.4], [0.0, 0.0, 4.76], [0.0, 3.846, 4.76], [-3.846, 3.846, 4.76], [-3.846, 7.693, 4.76], [3.846, 3.846, 4.76], [3.846, 7.693, 4.76], [0.0, 7.693, 4.76], [0.0, 11.539, 4.76], [0.044, 1.895, 6.169], [-0.009, 5.782, 6.06], [-3.815, 5.77, 6.107], [-3.772, 9.621, 6.224], [3.688, 5.772, 6.099], [3.939, 9.617, 6.084], [-0.064, 9.604, 6.141], [-0.036, 13.464, 6.097], [5.625, 5.875, 7.331], [1.978, 9.56, 7.294], [-1.872, 5.777, 7.434], [1.966, 13.433, 7.466], [-1.901, 1.963, 7.553], [1.77, 5.775, 7.58], [-5.725, 9.602, 7.624], [-1.85, 9.748, 7.736], [-3.597, 11.632, 8.699], [1.062, 3.84, 8.829], [1.804, 11.392, 8.664], [5.952, 7.699, 8.841], [-1.695, 3.932, 8.847], [1.957, 7.791, 8.797], [-1.863, 7.58, 8.896], [-3.838, 8.81, 8.99], [-5.809, 7.536, 9.013], [-0.314, 12.994, 9.087], [0.364, 1.939, 10.6], [-3.619, 6.954, 10.365], [0.03, 15.21, 10.269], [-1.519, 9.44, 10.203], [-5.386, 5.484, 10.352], [1.261, 5.61, 10.719], [-0.457, 4.057, 10.684], [3.008, 10.928, 10.584], [-1.516, 11.664, 10.977], [0.663, 8.597, 10.583], [-2.907, 4.633, 10.733], [3.276, 7.716, 10.75], [1.98, 3.446, 10.93], [0.66, 10.92, 10.603], [5.387, 6.982, 10.898], [-3.715, 10.104, 10.979], [5.394, 9.607, 11.186], [-1.171, 6.699, 11.619], [3.699, 5.179, 11.887], [-5.643, 8.029, 11.957], [2.409, 9.415, 12.153], [1.544, 7.144, 12.368], [-1.56, 13.265, 12.655], [-3.038, 8.535, 12.442], [0.138, 2.532, 12.702], [-3.812, 6.206, 12.489], [0.831, 4.776, 12.747], [7.037, 7.849, 12.586], [3.268, 11.653, 12.656], [-2.423, 10.836, 12.809], [0.89, 12.757, 12.569], [-0.266, 9.382, 13.036], [-1.889, 4.267, 13.325], [4.361, 7.637, 13.451], [-4.98, 10.559, 13.571], [-0.766, 11.672, 14.364], [-2.242, 7.04, 14.204], [3.894, 10.09, 14.255], [2.371, 5.659, 14.289], [-6.83, 8.671, 14.348], [1.63, 10.845, 14.243], [0.034, 6.378, 14.244], [-1.452, 1.694, 14.276], [-3.019, 12.509, 14.394], [-4.516, 7.844, 14.314], [0.384, 3.669, 15.226], [-0.844, 14.349, 15.008], [-2.565, 9.641, 15.156], [-4.348, 5.252, 14.979], [1.862, 8.25, 14.977], [0.857, 12.424, 15.957], [-0.731, 7.835, 15.969], [-2.279, 3.244, 15.95], [3.901, 6.365, 15.997], [-5.283, 9.411, 16.01], [0.074, 10.118, 15.96], [-1.506, 5.542, 15.937], [4.709, 8.617, 15.99], [3.094, 4.071, 16.006], [-6.065, 7.124, 16.028], [2.78, 10.529, 16.753], [1.236, 6.0, 16.839], [-0.358, 1.287, 16.85], [-1.874, 12.106, 16.823], [-3.409, 7.399, 16.851], [-3.777, 10.202, 17.684], [-5.319, 5.527, 17.67], [0.84, 8.61, 17.684], [-0.724, 4.009, 17.674], [5.449, 7.078, 17.675], [-1.478, 9.387, 17.68], [-3.024, 4.763, 17.657], [3.154, 7.892, 17.679], [1.589, 3.254, 17.692], [0.056, 13.978, 17.673], [5.043, 9.794, 18.539], [3.516, 5.13, 18.55], [-5.707, 8.265, 18.54], [0.465, 11.31, 18.478], [-1.095, 6.688, 18.542], [-2.233, 10.91, 19.395], [-3.772, 6.3, 19.37], [2.378, 9.405, 19.398], [0.797, 4.785, 19.395], [6.984, 7.858, 19.375], [-3.042, 8.63, 19.349], [3.146, 11.707, 19.384], [1.65, 7.073, 19.398], [0.068, 2.482, 19.38], [-1.498, 13.216, 19.391], [-0.306, 9.077, 20.221], [-1.818, 4.328, 20.297], [4.299, 7.421, 20.204], [-5.012, 10.578, 20.291], [1.246, 13.6, 20.187], [-6.896, 8.65, 21.106], [-0.711, 11.709, 21.087], [-2.244, 7.099, 21.02], [3.912, 10.238, 21.104], [2.34, 5.452, 21.099], [-4.625, 7.836, 21.014], [1.616, 10.972, 21.09], [0.11, 6.371, 21.055], [-1.476, 1.749, 21.059], [-3.04, 12.371, 21.124]]}}], "notes_on_the_results": {"notes": ["in its cell the two crystals have mixed, so the interface isn't abrupt: the barrier there is that of the mixed layer found, and not of the contact's own crystal and face, and the interface energy includes the heat of that reaction, as far as this thin cell and short search let it go", "the search could add or remove atoms at the chemical potentials given, as if from a reservoir, and the interface energy includes what that gained; had the two crystals been their only source, with pure elements left over, the same cells would give 0.17 J/m², or less if those elements reacted in turn"]}, "run_times": ["structure search with the learned potential PET-MAD (264 atoms): 957 s on 16 vCPUs (Intel Xeon).", "r²SCAN relaxation in our DFT code (264 atoms): 686 s on 60 vCPUs (AMD EPYC).", "r²SCAN single point in our DFT code (264 atoms): 2,010 s on 60 vCPUs (AMD EPYC)."]}